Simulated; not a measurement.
{"property": "XPS core-level shifts at a defect", "host": "wurtzite GaN", "formula": "GaN", "space_group": "P6_3mc", "defect": "Mg on a site of Ga", "symbol": "Mg_Ga(-1)", "charge": -1, "series": ["Core-level shifts of the host's atoms around a guest on a site of Ga in wurtzite GaN"], "method": "Every value is calculated by DFT, and not measured, in the plane-wave PAW program VASP 6.6.1. The cell has 156 sites, on a lattice from r²SCAN in our DFT code, with one mean-value k-point, a cutoff of 410 eV, a finer grid for the density than usual and the PAW files Ga_d_GW, Mg_GW and N. The start is the lowest state of this charge in an earlier search of many sites, shapes and spins, in r²SCAN and HSE06. Its relaxation is in the meta-GGA r²SCAN, as a closed shell. That state's bonds, charges and core levels are used to choose at most three atoms, within 5.5 Å of the defect. On that structure, r²SCAN, the screened hybrid HSE06 and the GGA PBEsol give each one's binding energy as the difference of two total energies (ΔSCF), without and with a whole core hole. Its electron leaves the cell, the valence electrons relax, and the atoms and the other core electrons are held. The hole has no spin, and there is no spin–orbit coupling. Such an energy holds a constant of the PAW file, so only its shift is given, from a reference in the same supercell. Our own code aligns each cell with the perfect one by its far atoms' core levels, and takes out the potential of a charged defect's images, as Kumagai and Oba's point charges (Phys. Rev. B 89, 195205) in the crystal's calculated static permittivity. Bader charges are from critic2, with the smooth valence density summed in the whole density's basins, so they can differ from all-electron ones. The warm-ups start from neutral atoms' density, which in a charged cell draws a harmless warning from VASP's mixer (BRMIX).", "definitions": "A positive shift is to a higher binding energy. It's that between two peaks of one sample, with one Fermi level, in the limit of few defects. A defect that moves the Fermi level also moves all the peaks together, which isn't counted. A charged defect's own potential is counted, with no screening by free carriers or by a nearby defect of the other sign. The initial-state part is from the Kohn–Sham core level in the ground state, and the screening part is the rest, which is negative where the electrons screen the hole better than at the reference. The final state is the one that an SCF with a closed shell reached, and there are no satellites, widths or intensities. Few atoms lie beside a dilute defect, so a shift doesn't show that its peak could be seen. A small v is a vacancy.", "lab_check": "This method missed its lab check, whose mark was a mean miss of 25%. On 36 shifts of a host's atom with one or two known bonds changed, r²SCAN's mean miss was 0.63 eV, or 56% of the measured shifts' mean size (59% in HSE06 and 52% in PBEsol). Of the 34 that were measured at 0.3 eV or more, it gave 33 the right sign and 1 almost no shift, but it gave the smaller shift of Si–H in silicon the wrong sign. All are lines of O, C, Si, Ge or As, so no metal's line was checked, and none was measured at a lone defect in a bulk crystal. They are of the same bond at a surface, at an interface or in a film, where its strain, screening and charge differ. Our shift was too large in 13 of the 14 where our defect was charged (mostly O–H), and too small in 15 of the 22 where it was neutral. On 6 shifts between two forms of a guest, mostly in heavily doped or implanted samples, r²SCAN's mean miss was 2.55 eV (89%), with every sign right. Most of that miss is from two shifts in SiO₂ between forms of opposite charge, which it made about 2.5 times too large.", "known_error": "In our tests in r²SCAN, a cell about twice as large moved 35 shifts at 16 charged defects by a mean 0.02 eV (1.5% of their mean size) and at most 0.08, and 12 shifts at 6 neutral ones by a mean 0.04 eV (6%) and at most 0.15, at a deep defect in silicon. A cutoff of 600 eV with harder PAW files for the light elements moved 20 shifts by a mean 0.01 eV (0.7%). Like atoms' core levels in the perfect cells differ by up to 0.04 eV, and mostly by under 0.01, so a shift of under 0.1 eV means little. Searching 61 defects again, with three times the random moves, found a lower state at 7 of their 183 stable charges (4%).", "notes": ["Mg's own line isn't given, as this defect is the reference for Mg's other forms in this crystal."], "lines": [{"line": "N 1s", "atom": "N2", "which": "the N whose bonds the defect changes most, or one of several such, which is on or near a site of its own, 2.0 Å from the nearest part of the defect", "neighbours_in_r²SCAN": "3 Ga at 1.91 Å and 1 Mg at 2.03 Å", "Bader_charge_in_r²SCAN_e": -1.72, "against": "the line of N in the perfect crystal", "shift_eV": {"r²SCAN": -1.02, "HSE06": -1.05, "PBEsol": -1.01}, "agreement_between_methods": "The three methods agree on the sign. They span 0.04 eV, or 4% of their mean size.", "parts_in_r²SCAN_eV": {"initial_state": -1.15, "screening": 0.13}, "alignment_and_images_included_in_r²SCAN_eV": -0.35, "reference_sites_in_r²SCAN": [{"neighbours": "4 Ga at 1.95 Å", "Bader_charge_e": -1.61}]}, {"line": "Ga 2p", "atom": "Ga11", "which": "of the Ga at and around the defect, the one with the largest initial-state shift, which is on or near a site of its own, 3.2 Å from the nearest part of the defect", "neighbours_in_r²SCAN": "4 N at 1.91 to 1.96 Å", "Bader_charge_in_r²SCAN_e": 1.61, "against": "the line of Ga in the perfect crystal", "shift_eV": {"r²SCAN": -0.48, "HSE06": -0.49, "PBEsol": -0.47}, "agreement_between_methods": "The three methods agree on the sign. They span 0.02 eV, or 4% of their mean size.", "parts_in_r²SCAN_eV": {"initial_state": -0.49, "screening": 0.01}, "alignment_and_images_included_in_r²SCAN_eV": -0.34, "reference_sites_in_r²SCAN": [{"neighbours": "4 N at 1.95 Å", "Bader_charge_e": 1.61}]}], "structure_in_r²SCAN": {"shape": "One Mg lies on a 4-fold site of Ga, with 4 N at 2.03 to 2.04 Å.", "largest_force_eV_per_Å": 0.02, "triplet_above_the_closed_shell_at_this_structure_and_k_point_eV": 3.13, "nearest_and_most_shifted_atoms": {"columns": "atom, x, y and z (Å from the defect's middle), Bader charge (e), and initial-state shift (eV; Ga 2p and N 1s) from its own site in the perfect crystal, or for one of the defect's own atoms from its reference", "rows": ["Mg1 0.000 0.000 0.000 +1.62 –", "N2 -1.665 -0.959 -0.651 -1.72 -1.15", "N3 1.666 -0.960 -0.650 -1.72 -1.15", "N4 0.001 1.923 -0.650 -1.72 -1.15", "N5 -0.001 0.000 2.042 -1.72 -1.12", "Ga6 1.601 -0.924 -2.561 +1.61 -0.48", "Ga7 0.000 1.850 -2.561 +1.61 -0.48", "Ga8 -1.603 -0.923 -2.562 +1.61 -0.48", "Ga9 -1.579 2.761 0.007 +1.61 -0.48", "Ga10 1.578 -0.910 2.607 +1.61 -0.47", "Ga11 -1.604 -2.746 0.006 +1.61 -0.49", "Ga12 1.603 -2.748 0.008 +1.61 -0.48", "Ga13 -0.002 1.824 2.607 +1.61 -0.48", "Ga14 -1.580 -0.911 2.607 +1.61 -0.47", "Ga15 1.581 2.761 0.007 +1.61 -0.48", "Ga16 -3.183 -0.013 0.006 +1.61 -0.48"]}, "primitive_cell_Å": ["3.1839 0.0000 0.0000", "-1.5920 2.7574 0.0000", "0.0000 0.0000 5.1846"], "supercell_matrix": [[3, -1, 1], [-2, -3, 2], [1, -2, -2]], "nearest_image_Å": 12.6}, "run_times": ["r²SCAN relaxation in VASP, with core levels and a triplet's single point (156 atoms): 1,164 s on 16 vCPUs (AMD EPYC).", "r²SCAN relaxation of the perfect cell in VASP, with core levels (156 atoms): 701 s on 16 vCPUs (AMD EPYC).", "r²SCAN single point in VASP, and its Bader charges in critic2, 2 runs (156 atoms): 605 to 664 s each on 16 vCPUs (AMD EPYC).", "r²SCAN single points without a core hole and with each, in VASP, from a semilocal warm-up, 3 runs (156 atoms): 970 to 1,209 s each on 16 vCPUs (AMD EPYC).", "HSE06 single point without a core hole, in VASP, from a semilocal warm-up, 2 runs (156 atoms): 2,170 to 3,015 s each on 16 vCPUs (AMD EPYC).", "HSE06 single point with a core hole, in VASP, from a semilocal warm-up, 4 runs (156 atoms): 1,786 to 3,359 s each on 16 vCPUs (AMD EPYC, Intel Xeon).", "PBEsol single points without a core hole and with each, in VASP, from a semilocal warm-up, 3 runs (156 atoms): 486 to 920 s each on 16 vCPUs (AMD EPYC).", "PBEsol single point without a core hole, in VASP, from a semilocal warm-up (156 atoms): 181 s on 16 vCPUs (Intel Xeon)."]}